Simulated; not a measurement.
{"formula": "Ca8N4S", "space_group": "F-43m", "property": "large polarons", "method": {"name": "r²SCAN, by Fröhlich's model and Feynman's solution of it, from the band masses, the Born charges and the vibrations at Γ", "program": "dft", "known_error": "In our tests on six simple semiconductors and halides, the electrons' coupling lay within 20% of the value that follows from measurements in five (listed by Devreese, arXiv:cond-mat/0004497) and was half of it in CuCl (whose measured phonon we took from memory), and holes, edges of d or f bands and compounds of Pb, Bi or Po weren't tested."}, "notes": ["Masses are in electron masses, at the polar phonons' energy from each band edge, and α is the Fröhlich coupling. The model leaves out short-range forces, which can trap a carrier whatever its α.", "Here k is in the reciprocal vectors of the cell that is given."], "caution": "Some of these results are doubtful; see the notes after them.", "values": {"electron_frohlich_coupling": 1.33, "electron_polaron_binding_meV": 66, "electron_polaron_mass_m_e": 2.0, "hole_frohlich_coupling": 1.93, "hole_polaron_binding_meV": 97, "hole_polaron_mass_m_e": 4.7, "mean_longitudinal_polar_phonon_meV": 49}, "structure": {"cell": {"a": 10.53}, "sites": [["Ca", "16e", 0.1445, 0.1445, 0.1445], ["Ca", "16e", 0.6082, 0.6082, 0.6082], ["N", "16e", 0.376, 0.376, 0.376], ["S", "4a", 0, 0, 0]], "relaxed_in": "r²SCAN", "starting_structure": "a calculated one from the Alexandria database"}, "ground_state": {"method": "r²SCAN", "program": "dft", "energy_above_hull_meV_per_atom": 55, "magnetic_order": "none"}, "notes_on_the_results": {"notes": ["ε∞ is 7.59 and ε₀ is 15.2, and 1/ε∞ − 1/ε₀, as a mean over directions, is 0.0658. The longitudinal polar modes that screen most lie between 33 and 58 meV.", "Electrons, at L: the conductivity mass is 1.6, and α uses ⟨√m⟩² = 1.4. Summed over the polar modes, α is 1.33, and with a mean phonon of 49 meV the length √(ħ/2mω) is 7.4 Å. The polaron is bound by 66.3 meV, and its mass is 2.0. Another valley at a point near k = (0.68, 0, 0), 0.12 eV further from the gap, is left out.", "Holes, at L: the conductivity mass is 2.3, and α uses ⟨√m⟩² = 3.0. Summed over the polar modes, α is 1.93, and with a mean phonon of 49 meV the length √(ħ/2mω) is 5.1 Å. The polaron is bound by 96.8 meV, and its mass is 4.7. With the band's anisotropy, the coupling adds to the polaron's mass, to first order, as α = 3.54 would in a round band. By direction and band, the masses run from about 0.47 to 16 or more, so one mass stands for them only roughly. So heavy a carrier, with so short a length, may really be a small polaron, which this model doesn't describe. The band is no ellipsoid, and by a rough estimate its warping could change the polaron's mass by a tenth to a fifth.", "Each band within 0.12 eV of an edge is calculated out to 0.4 Å⁻¹ from it, and interpolated smoothly between the calculated directions. The conductivity mass is from the carriers' mean squared speed in those bands, by Boltzmann's weights. Their kT is set to two fifths of the phonons' energy, so that a parabolic band's current would be carried at that energy.", "For the coupling and the range of masses, a band is taken as a parabola in each direction, which understates α and the polaron's mass where it flattens further out. Where it doesn't reach the phonons' energy, the parabola is fitted where it comes nearest to that, and is rough. In the coupling, a split-off band counts by its Boltzmann factor at 300 K, or is left out if it's over 0.04 eV away and flat in some direction. A polaron's mass is the conductivity mass times the factor that Feynman's whole solution gives for the ellipsoid that best fits its band.", "With so narrow a calculated gap, ε∞ and a light band's mass can be far off, and the polarons' values with them.", "The remaining notes are on the crystal's structure and ground state.", "At its size, the gap in r²SCAN is typically 20 to 40% too narrow, by our tests, and can be under half the real one."]}, "run_times": {"this_property": ["r²SCAN DFPT Γ-point phonons, permittivity and Born charges with their ground state (13 atoms, 5×5×5 k-mesh, further k-points of its own for the field's response): 31 s on 16 vCPUs (AMD EPYC).", "r²SCAN single point with band energies, 4 runs (13 atoms, 3×3×3 k-mesh): from 7 s (bands at 6 k-points) to 18 s (bands at 35 k-points) on 4 vCPUs, summing to 48 s.", "r²SCAN single point with band energies (13 atoms, 3×3×3 k-mesh, bands at 169 k-points): 88 s on 4 vCPUs (Intel Xeon).", "Together these used 17 vCPU-minutes."]}}